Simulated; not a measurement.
{"formula": "C4H2BrIN2", "space_group": "Pnma", "property": "Bader charges", "method": {"name": "r²SCAN+rVV10, with Bader's analysis of the density", "program": "our DFT code", "known_error": "In our tests on over 100 crystals, our DFT code's and VASP's mean charges of an element differed by 0.01 e in the median, and by about 0.3 e at most, in perchlorates, where our DFT code's match a calculation with all the electrons."}, "notes": ["Sites are numbered by element in the order of the structure's list, and are given only where an element's atoms differ by 0.05 e or more.", "A Bader charge is not an oxidation state: in a salt it's usually smaller, and in an alloy it also counts how the atoms share the space.", "Our own script averages the atoms' charges, and gives any maximum of the density on a bond between two like atoms of a non-metal or metalloid to those atoms.", "The values leave out spin–orbit coupling.", "The remaining notes are on the crystal's structure and ground state.", "In a crystal of molecules, the gap in r²SCAN+rVV10 was typically 35 to 45% narrower than by G₀W₀ in our tests."], "values": {"mean_charges_e": {"C": 0.54, "H": 0.13, "N": -1.26, "I": 0.17, "Br": -0.04}, "charges_of_unlike_sites_e": {"C1": 0.58, "C2": -0.09, "C3": 0.61, "C4": 1.05}, "mean_basin_volumes_Å3": {"C": 8.9, "H": 5.6, "N": 15.7, "I": 43.0, "Br": 35.7}}, "structure": {"cell": {"a": 6.054, "b": 6.48, "c": 15.994}, "sites": [["C", "4c", 0.0182, 0.25, 0.0053], ["C", "4c", 0.1177, 0.25, 0.9271], ["C", "4c", 0.3467, 0.25, 0.9234], ["C", "4c", 0.3556, 0.25, 0.0646], ["H", "4c", 0.3393, 0.25, 0.4883], ["H", "4c", 0.4357, 0.25, 0.8646], ["N", "4c", 0.1393, 0.25, 0.0752], ["N", "4c", 0.4671, 0.25, 0.9933], ["I", "4c", 0.0501, 0.25, 0.3257], ["Br", "4c", 0.4453, 0.25, 0.6707]], "relaxed_in": "r²SCAN+rVV10", "starting_structure": "a measured one from the Crystallography Open Database"}, "ground_state": {"method": "r²SCAN+rVV10", "program": "our DFT code", "energy_above_hull_meV_per_atom": 366, "magnetic_order": "none"}, "notes_on_the_results": {"notes": ["The remaining notes are on the crystal's structure and ground state.", "Its volume ends 6% smaller than in the measured structure from which it began. The calculation leaves out thermal and zero-point expansion."]}, "run_times": {"this_property": ["Our DFT code, r²SCAN+rVV10 single point with Bader charges (40 atoms, 60 k-points): 24 s on 16 vCPUs (AMD EPYC)."]}}